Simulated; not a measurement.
{"formula": "DyAuSn", "space_group": "P6_3mc", "property": "electric field gradients and quadrupole couplings", "method": {"name": "r²SCAN", "program": "our DFT code", "known_error": "These runs use's own PAW data, which differ from the ground state's."}, "notes": ["The gradients are for atoms at rest. Vzz is the tensor's principal value of largest size. A coupling is the size of eQVzz/h, for the isotope's tabulated quadrupole moment Q (Stone, IAEA, INDC(NDS)-0833, 2021).", "Spin–orbit coupling is left out, which can move the gradients at and beside Au and Sn. In our tests it moved some heavy elements' by next to nothing, and Bi's in Bi₂Se₃ by over half.", "In our tests on five metals of lanthanides with 4f in the core, each relaxed in both codes, our DFT code's and VASP's gradients at atoms other than the lanthanide and Pt differed by up to a quarter, and small ones and their asymmetries by more.", "Any hyperfine field from the 4f moments of Dy is left out.", "The remaining notes are on the crystal's structure and ground state.", "A real form can lie above another if it is made at high pressure or temperature. DFT can also misrank two forms, as r²SCAN puts rutile above anatase, and hcp Co above bcc.", "Dy is calculated as trivalent, with its 4f electrons held in the core, so their moment and levels are left out. Its PAW file is pslibrary's, regenerated with an added f projector that was set by agreement with VASP.", "The ground state's values with spin–orbit coupling are our DFT code's without it, plus the changes that VASP finds in r²SCAN, since our DFT code can't add it with our PAW files that hold 4f electrons in the core."], "caution": "Some of these results are doubtful; see the notes after them.", "structure": {"cell": {"a": 4.66, "c": 7.454}, "sites": [["Dy", "2a", 0, 0, 0], ["Au", "2b", "1/3", "2/3", 0.1682], ["Sn", "2b", "1/3", "2/3", 0.7737]], "relaxed_in": "r²SCAN", "starting_structure": "a calculated one from the Materials Project"}, "values": {"sites": {"Dy": {"Vzz_1e21_V_per_m2": null}, "Au": {"Vzz_1e21_V_per_m2": 3.38, "asymmetry": 0.0, "Vzz_axis": "along c (towards a neighbouring Sn)", "isotope": "197Au", "quadrupole_coupling_size_MHz": 44.7, "highest_NQR_line_MHz": 22.4}, "Sn": {"Vzz_1e21_V_per_m2": 9.34, "asymmetry": 0.0}}}, "ground_state": {"method": "r²SCAN", "program": "our DFT code", "energy_above_hull_meV_per_atom": 58, "magnetic_order_without_4f_moments": "none"}, "notes_on_the_results": {"notes": ["In 10²¹ V/m², Vzz comes out as +0.7 (asymmetry 0.00) at Dy. That isn't given as a value, since the 4f electrons are frozen as a round shell, which leaves out their own gradient.", "By Löwdin's projections in our DFT code, Au's d orbitals hold 9.57 electrons, and dxy + dx²−y² − (dxz + dyz)/2 − dz² is −0.06, with z along the axis of Vzz. These counts move charge from anions to cations, so they compare only between sites with like neighbours, and to about 0.03 electron. A positive imbalance makes Vzz more positive, but uneven p orbitals, which aren't counted, often outweigh it.", "The gradient at Au is less sure than the known error says. Those of linear gold(I) were 11 to 38% too small, and those of square-planar gold(III) up to 1.9 mm/s off, most of all where the measured one is near zero.", "At Sn, a coarser mesh of k-points may change the gradient by up to a quarter, or by 0.04 × 10²¹ V/m² where it is small.", "The remaining notes are on the crystal's structure and ground state.", "The crystal lies 58 meV per atom above another structure of this formula, one built by analogy with a form of HoAuSn, in space group F-43m."]}, "run_times": {"this_property": ["Our DFT code, r²SCAN single point with electric field gradients (6 atoms, 3,300 k-points): 83 s on 4 vCPUs (Intel Xeon).", "Our DFT code, r²SCAN single point with electric field gradients on a coarser k-mesh as a check (6 atoms, 1,764 k-points): 86 s on 4 vCPUs (Intel Xeon).", "Our DFT code, r²SCAN single point (6 atoms, 847 k-points): 24 s on 4 vCPUs (AMD EPYC).", "Together these used 13 vCPU-minutes."]}}